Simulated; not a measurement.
{"formula": "La2MgCrO6", "space_group": "C2/m", "property": "relaxed structure and formation energy", "method": {"name": "r²SCAN+U (U = 1 eV on Cr)", "program": "dft", "known_error": "On oxides and halides with a U in our tests, it missed measured formation enthalpies by 0.03 eV per atom and volumes by 1% on average. Its competing phases and elements may have used any of our builds. Put on one zero, their energies agreed within 0.13 meV per atom in nine of ten, but about one magnetic run in fifty ended in another state."}, "notes": ["The hull is built from a list of measured and predicted phases of these elements, in the same method. Most of those were relaxed by a learned potential and then loosely by DFT, which in a few left the potential's cell as it was.", "The energies of the metals with a U, and of O₂, F₂ and Cl₂, each have a shift that is fitted to measured formation enthalpies.", "A label such as O1 counts that element's sites, in the structure's order.", "The formation energy is relative to double hcp La, hcp Mg, Cr's fitted energy and O₂'s fitted energy.", "Its gap is called direct or indirect in the zone of the magnetic cell, which is twice as large as the crystal's primitive cell and folds its bands.", "r²SCAN+U can choose the wrong magnetic order, or give one to a crystal that really has none."], "caution": "Some of these results are doubtful; see the notes after them.", "values": {"formation_energy_eV_per_atom": -3.219, "energy_above_hull_meV_per_atom": 0, "band_gap_eV": 0.74, "gap_is_direct": true, "least_direct_gap_eV": 0.74, "density_g_per_cm3": 6.34, "volume_Å3_per_atom": 11.78, "magnetic_order": "antiferromagnetic", "kind_of_order_is_decided_in_this_method": true, "net_moment_μB_per_formula_unit": 0.0, "dimensions_of_bonding": 3, "is_polar": false, "nearest_neighbours_Å": {"Cr–O": 1.89, "Mg–O": 2.03, "La–O": 2.37}, "neighbours": {"La": "11 O at 2.37 to 3.02 Å [1 more O at 3.15 Å]", "Mg": "6 O (4 at 2.03 and 2 at 2.05 Å) [MgO₆ octahedron, angles 87 to 93°]", "Cr": "6 O (4 at 1.89 and 2 at 1.97 Å) [CrO₆ octahedron]", "O1": "1 Cr at 1.97 Å, 1 Mg at 2.05 Å and 3 La (1 at 2.37 and 2 at 2.75 Å)", "O2": "1 Cr at 1.89 Å, 1 Mg at 2.03 Å and 4 La (2 at 2.53 to 2.54 and 2 at 2.98 to 3.02 Å)"}, "shortest_distances_of_other_pairs_Å": {"La–Mg": 3.35, "La–Cr": 3.35, "La–La": 3.84, "Mg–Cr": 3.87}, "lowest_mixture_of_other_formulas": [{"formula": "La4MgCr3O12", "space_group": "P-1", "share_of_atoms": 0.5, "formation_energy_eV_per_atom": -3.207, "structure_is_from": "the Materials Project"}, {"formula": "La2CrO6", "space_group": "C2/c", "share_of_atoms": 0.225, "formation_energy_eV_per_atom": -3.02, "structure_is_from": "the Materials Project"}, {"formula": "MgO", "space_group": "Fm-3m", "share_of_atoms": 0.15, "formation_energy_eV_per_atom": -3.047, "structure_is_from": "the Materials Project"}, {"formula": "La2O3", "space_group": "P-3m1", "share_of_atoms": 0.125, "formation_energy_eV_per_atom": -3.771, "structure_is_from": "the Materials Project"}], "energy_above_that_mixture_meV_per_atom": -8}, "structure": {"cell": {"a": 9.568, "b": 5.434, "c": 5.515, "beta": 124.71}, "sites": [["La", "4i", 0.2502, 0, 0.7461], ["Mg", "2a", 0, 0, 0], ["Cr", "2d", 0, 0.5, 0.5], ["O", "4i", 0.2559, 0, 0.1812], ["O", "8j", 0.0397, 0.2575, 0.301]], "relaxed_in": "r²SCAN+U (U = 1 eV on Cr)", "before_relaxation": {"source": "a calculated one from the Alexandria database", "space_group": "C2/m", "cell": {"a": 9.653, "b": 5.504, "c": 5.588, "beta": 125.1}, "sites": [["La", "4i", 0.2513, 0, 0.7434], ["Mg", "2a", 0, 0, 0], ["Cr", "2d", 0, 0.5, 0.5], ["O", "4i", 0.2573, 0, 0.1745], ["O", "8j", 0.0462, 0.257, 0.3059]]}}, "notes_on_the_results": {"notes": ["A learned potential took the relaxation's first steps, and DFT finished it. Its relaxation looked for no distortion of lower symmetry, except any that an order of spins or orbitals brings. A separate calculation of its harmonic phonons, in the same method, gave an imaginary mode. That may mean that the crystal would distort at 0 K, but in a metal or a magnet it can also be only an error of that calculation. These values are for the structure as given.", "Through its 11 O, La shares faces with 4 La, 3 Mg and 3 Cr, edges with 2 La, 1 Mg and 1 Cr, and corners with 10 La. Through its 6 O, Mg shares faces with 6 La, edges with 2 La, and corners with 6 Cr. Through its 6 O, Cr shares faces with 6 La, edges with 2 La, and corners with 6 Mg.", "Another structure of this formula, one from our own calculations in space group P2_1/c, lies 3 meV per atom below the crystal, which counts as a tie, and has nearly the same volume.", "Occupations of the d shells' natural orbitals, out of 1 for each spin, with U = 1 eV on Cr: Cr, majority 0.98 × 2, 0.43, 0.36, 0.31 and minority 0.35, 0.32, 0.20, 0.15 × 2.", "The electrons with a U may settle in several states, and this is the lowest that a search found in this cell.", "In our tests on oxides of tetravalent or pentavalent Cr, so narrow a gap in r²SCAN with a U was typically a quarter of HSE06's. So it may be several times too narrow, though the only one that we could set against measurement was too wide."]}, "run_times": {"relaxation_and_ground_state": ["The learned potential PET-OMat, first guess at the structure, which DFT may not use (10 atoms): 9 s on 4 vCPUs (AMD EPYC).", "r²SCAN+U single point, 9 runs: from 7 s (10 atoms, 120 k-points, light settings) to 33 s (10 atoms, 120 k-points, spin-polarised, light settings) on 4 vCPUs (AMD EPYC), summing to 3.1 min.", "r²SCAN+U single point, 8 runs (spin-polarised): from 11 s (20 atoms, 60 k-points, light settings) to 28 s (20 atoms, 192 k-points) on 16 vCPUs (AMD EPYC), summing to 2.2 min.", "r²SCAN+U search for the lowest filling of the orbitals, 2 runs (spin-polarised, light settings): 33 s (20 atoms, 12 k-points) and 51 s (10 atoms, 3×3×3 k-mesh) on 4 vCPUs (AMD EPYC).", "r²SCAN+U relaxation (10 atoms, 162 k-points, spin-polarised, 13 steps): 35 s on 16 vCPUs (AMD EPYC).", "r²SCAN+U single point with band energies, 3 runs (20 atoms, 192 k-points, spin-polarised): from 23 s (bands at 20 k-points) to 48 s (bands at 180 k-points) on 16 vCPUs (AMD EPYC), summing to 1.7 min.", "Together these used 90 vCPU-minutes."]}}